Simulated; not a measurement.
{"formula": "ZrSnS3", "space_group": "Pnma", "property": "point defect", "of": {"defect": "interstitial H"}, "method": {"name": "r²SCAN+rVV10 supercell at one k-point, searched from several starting structures in PBEsol, corrected for its size, and set against HSE06's band edges", "program": "VASP 6.6.1, with our DFT code for the band edges and the permittivity, and pydefect 0.10.1 for the correction", "known_error": "Hydrogen's levels were 0.07 eV from measured ones on average in eight semiconductors; formation energies were 0.5 eV off for Schottky and Frenkel pairs, nearly all in halides, and a like calculation of neutral oxygen vacancies was 0.8 eV off."}, "notes": ["Charges from +1 to −1 were calculated, in a supercell of 60 atoms whose images lie 10.0 Å apart. There, at one mean-value k-point, away from Γ, VASP relaxed twelve defect structures with PBEsol, and then, with r²SCAN+rVV10, the best at each charge that the defect held. A relaxation stops, often at its first step in the second functional, once it is predicted to gain under 4 meV more in the first or 8 meV in the second, and that gain is counted. One that runs out of steps may have up to 50 meV left. The size correction (after Kumagai and Oba) uses a static permittivity of 16 to 31 by axis.", "H₂ is taken as no richer than at 1000 K and 1 bar, and all else is at 0 K. Steam and hydrogen's other gaseous compounds are counted only as solids at 0 K, so in a crystal that hydrogen reduces easily the true formation energy is higher.", "Only its likeliest places were calculated, so a lower one may have been missed. Only the nearest neighbours are listed, so longer bonds may be left out.", "The remaining notes are on the crystal's structure and ground state.", "The gap in r²SCAN+rVV10 is typically 20 to 30% too narrow, by our tests."], "caution": "Some of these results are doubtful; see the notes after them.", "values": {"host_band_gap_eV": 1.52, "stable_charges": [1, -1], "transition_levels": [{"charges": "+1/-1", "above_valence_band_eV": 1.23, "below_conduction_band_eV": 0.3}], "formation_energy_with_fermi_level_at_valence_band_top_eV": {"+1": 0.28, "-1": 2.74}, "formation_energy_with_fermi_level_in_mid_gap_eV": 1.05, "growth_for_these_energies": {"favours_the_defect": "most", "chemical_potentials_from_elements_at_0_K_eV": {"H": -0.71}, "in_equilibrium_with": ["H₂ gas at 1000 K and 1 bar"]}}, "structure": {"cell": {"a": 9.303, "b": 3.728, "c": 13.83}, "sites": [["Zr", "4c", 0.1622, 0.25, 0.0484], ["Sn", "4c", 0.0445, 0.25, 0.6715], ["S", "4c", 0.0113, 0.25, 0.8921], ["S", "4c", 0.1702, 0.25, 0.4928], ["S", "4c", 0.2719, 0.25, 0.2167]], "relaxed_in": "r²SCAN+rVV10", "starting_structure": "a measured one from the Crystallography Open Database"}, "ground_state": {"method": "r²SCAN+rVV10", "program": "our DFT code", "energy_above_hull_meV_per_atom": 0, "magnetic_order": "none"}, "notes_on_the_results": {"notes": ["Aligned by the mean electrostatic potential, HSE06's valence-band top lies 0.20 eV below r²SCAN+rVV10's, and its conduction-band bottom 0.20 eV above r²SCAN+rVV10's, whose gap is 1.13 eV with the supercell's settings. These values leave out spin–orbit coupling, which hardly changes the ground state's gap. Unless it is said below, a deep level stays put while those edges move, so its depth changes by that edge's shift.", "The level (+1/−1) takes more than one electron at once (negative U), and there the charge 0 lies 0.23 eV higher with its electron self-trapped (and its self-interaction taken out).", "At a charge of +1, it has 1 S at 1.35 Å. At a charge of −1, it has 3 Zr at 2.06 Å and 4 S at 2.35 to 2.49 Å.", "These further numbers aren't settled. The distortion that traps the electron costs 0.20 eV, so that its light would peak at 1.26 eV.", "With the Fermi level at the valence-band top, the formation energy is 1.74 eV at a charge of 0. By these runs that charge is never stable."]}, "run_times": {"this_property": ["Our DFT code, r²SCAN single point, 2 runs (20 atoms): 8 s (20 k-points) and 48 s (84 k-points) on 4 vCPUs.", "Our DFT code, r²SCAN single point with band energies (20 atoms, 20 k-points, bands at 93 k-points): 15 s on 16 vCPUs (AMD EPYC).", "Our DFT code, r²SCAN single point with band energies (20 atoms, 20 k-points, bands at 14 k-points): 28 s on 4 vCPUs (Intel Xeon).", "Our DFT code, HSE06 single point with band energies (20 atoms, 32 k-points, bands at 3 k-points): 2.9 min on 32 vCPUs (AMD EPYC).", "Our DFT code, r²SCAN single point with band energies (20 atoms, 48 k-points, bands at 4 k-points): 16 s on 4 vCPUs (AMD EPYC).", "Our DFT code, r²SCAN DFPT Γ-point phonons, permittivity and Born charges with their ground state (20 atoms, 60 k-points, further k-points of its own for the field's response): 2.4 min on 16 vCPUs (AMD EPYC).", "pydefect, finite-size charge corrections, 15 runs: 2 to 3 s each on 4 vCPUs (AMD EPYC), summing to 34 s.", "Its runs, timed or not, include those on the perfect crystal, and any on an element, but not those behind its hull of competing phases."]}}